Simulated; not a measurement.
{"title": "La dissolved in CuAl₂", "series": ["Guests in CuAl₂, on the Al site", "Guests in CuAl₂, on the Cu site", "La in intermetallic compounds, on a host atom's site"], "method": "Plane-wave PAW DFT in our DFT code, in a neutral periodic cell of the ideal crystal, of fixed size, at 0 K, with no zero-point energy or spin–orbit coupling. The learned potential PET-MAD-S 1.6 proposed starting structures, and gives none of the values. r²SCAN relaxed them with quicker settings: a 2×2×2 k-mesh, a smearing of 0.2 eV, coarser grids, larger cores for a host's late metals, and plane waves that fade out around 390 eV. r²SCAN's energies are single points at those structures, on a 6×6×5 mesh (interpolated from a coarser one) with that cutoff at 450 eV and a search for lower electronic and magnetic states, and are extrapolated from a smearing of 0.1 eV to none. PBEsol, RPBE and optB86b-vdW gave single points on the coarse mesh, with spin only where r²SCAN has moments and with those structures stretched to each one's own lattice, and take r²SCAN's correction for the mesh.", "definitions": "A solution energy is that of putting one guest atom in the crystal, and is positive where that costs energy. The guest comes from double hexagonal close-packed La. A removed host atom goes to a reservoir at either of two limits. Each is where the host meets that pure element (face-centred cubic Cu; face-centred cubic Al) or, if that comes first, where the other element's vacancies cost nothing. Each method has its own limits, which are named as in r²SCAN. These are outer bounds, which ignore antisites, the host's other compounds and any that the guest would form. A relaxation volume is by how much the defect would swell the crystal at a fixed shape (which the bulk modulus also assumes), from the cell's pressure. The strain energy is roughly what that swelling would take off the solution energy, and hasn't been taken off. A route's highest saddle includes the making of any vacancy, and so is its activation energy in equilibrium, along its easiest direction. Routes and sites that aren't listed aren't compared, and may be lower.", "known_errors": "These solution energies haven't been checked against measurements. In compounds, activation energies were on average 51% off the measured ones, and 9 of 10 were too high. That misses our mark for the values. In tests, a final mesh 1.6 times as dense moved 9 solution energies by 0.03 eV on average (0.9% of their size, and 0.06 eV at most). Cells of twice the size moved 15 solution energies by 0.05 eV on average (1.4% of their size, and 0.19 eV at most). VASP in our DFT code's place moved 9 solution energies by 0.01 eV on average (0.3% of their size, and 0.03 eV at most).", "doubts": ["Some of these results are doubtful; see the notes after them."], "host": {"name": "CuAl₂", "structure": "the θ phase", "space_group": "I4/mcm (140)", "r²SCAN lattice constants, Å": [6.001, 6.001, 4.801], "r²SCAN bulk modulus, GPa": 114, "supercell": "96 sites, at least 12 Å from their images", "formation energy, eV per atom": {"r²SCAN": -0.16, "PBEsol": -0.17, "RPBE": -0.15, "optB86b-vdW": -0.16}, "r²SCAN mean Bader charges, e": {"Cu": -2.1, "Al": 1.06}, "r²SCAN chemical potentials, in eV from the pure elements'": {"Cu-rich": {"Cu": 0.0, "Al": -0.24}, "Al-rich": {"Cu": -0.48, "Al": 0.0}}}, "sites": {"on the Cu site": {"solution energy, eV": {"against pure Cu": {"r²SCAN": 3.36, "PBEsol": 3.16, "RPBE": 2.61, "optB86b-vdW": 2.7}, "Cu-rich": {"r²SCAN": 3.36, "PBEsol": 3.16, "RPBE": 2.61, "optB86b-vdW": 2.7}, "Al-rich": {"r²SCAN": 2.88, "PBEsol": 2.64, "RPBE": 2.16, "optB86b-vdW": 2.22}}, "agreement": "r²SCAN, PBEsol, RPBE and optB86b-vdW put its value against pure Cu from 2.61 to 3.36 eV, a spread of 22% of r²SCAN's value.", "in r²SCAN": {"guest's nearest atoms' distances, Å": {"Cu": [2.66, 2.98, 3.11], "Al": [2.82, 2.83, 2.86, 2.87, 3.1, 3.3, 3.31, 3.32]}, "guest's moment, μB": 0.0, "relaxation volume, Å³": 37.1, "those distances in the perfect crystal, Å": {"Cu": [2.4, 2.4], "Al": [2.56, 2.56, 2.56, 2.56, 2.56, 2.56, 2.56, 2.56]}, "guest's distance from the site, Å": 1.28, "largest move of a host atom, Å": 1.58, "strain energy of the fixed cell, eV": 0.35, "atoms around the guest (x y z from it, Å)": "Cu -0.79 -1.25 -2.22; Al 0.22 2.55 -1.17; Al 1.78 -0.31 2.18; Al 1.45 -2.24 -1.05; Al -1.86 1.15 1.85; Cu -0.64 -0.98 2.74; Al -2.95 -0.19 -0.92; Cu 2.30 2.08 0.31; Al 3.19 -0.12 -0.85; Al 0.21 2.89 1.60; Al 0.36 -2.95 1.49; Al 1.30 -0.09 -3.22"}}, "on the Al site": {"solution energy, eV": {"against pure Al": {"r²SCAN": 0.15, "PBEsol": 0.13, "RPBE": -0.1, "optB86b-vdW": -0.09}, "Cu-rich": {"r²SCAN": -0.09, "PBEsol": -0.13, "RPBE": -0.33, "optB86b-vdW": -0.33}, "Al-rich": {"r²SCAN": 0.15, "PBEsol": 0.13, "RPBE": -0.1, "optB86b-vdW": -0.09}}, "agreement": "r²SCAN, PBEsol, RPBE and optB86b-vdW put its value against pure Al from -0.10 to 0.15 eV, a spread of 167% of r²SCAN's value, and differ on its sign.", "in r²SCAN": {"guest's nearest atoms' distances, Å": {"Cu": [2.93, 2.93, 2.93, 2.93, 3.69, 3.69, 3.69, 3.69], "Al": [2.96, 3.02, 3.02, 3.02, 3.02, 3.14, 3.14, 3.26, 3.26, 3.71, 3.71]}, "guest's moment, μB": 0.0, "relaxation volume, Å³": 23.1, "those distances in the perfect crystal, Å": {"Cu": [2.56, 2.56, 2.56, 2.56], "Al": [2.7, 2.85, 2.85, 3.07, 3.07, 3.07, 3.07, 3.19, 3.19, 3.19, 3.19]}, "guest's distance from the site, Å": 0.63, "largest move of a host atom, Å": 0.89, "strain energy of the fixed cell, eV": 0.14, "atoms around the guest (x y z from it, Å)": "Cu -0.58 -2.59 1.23; Cu 2.59 0.58 1.23; Cu 2.59 0.58 -1.23; Cu -0.58 -2.59 -1.23; Al -2.09 2.09 0.00; Al 0.47 1.48 -2.59; Al -1.49 -0.47 2.59; Al 0.47 1.48 2.59; Al -1.49 -0.47 -2.59; Al 1.65 2.67 0.00; Al -2.67 -1.65 0.00; Al 1.55 -1.55 2.42; Al 1.55 -1.55 -2.42"}}}, "compared": {"Cu-rich": {"lowest of these sites": {"r²SCAN": "Al site", "PBEsol": "Al site", "RPBE": "Al site", "optB86b-vdW": "Al site"}, "each route's highest saddle over the guest on its lowest site, or in a pair with a vacancy where that lies lower, eV": {"by Al vacancies": {"r²SCAN": 2.15, "PBEsol": 2.15, "RPBE": 2.0, "optB86b-vdW": 2.01}}, "such a pair's depth under the lowest site, with its vacancy paid for and with no clusters, eV": {"on Al sites": {"r²SCAN": 0.62, "PBEsol": 0.48, "RPBE": 0.47, "optB86b-vdW": 0.45}}}, "Al-rich": {"lowest of these sites": {"r²SCAN": "Al site", "PBEsol": "Al site", "RPBE": "Al site", "optB86b-vdW": "Al site"}, "each route's highest saddle over the guest on its lowest site, or in a pair with a vacancy where that lies lower, eV": {"by Al vacancies": {"r²SCAN": 2.15, "PBEsol": 2.15, "RPBE": 2.0, "optB86b-vdW": 2.01}}, "such a pair's depth under the lowest site, with its vacancy paid for and with no clusters, eV": {"on Al sites": {"r²SCAN": 0.38, "PBEsol": 0.22, "RPBE": 0.24, "optB86b-vdW": 0.21}}}}, "notes_on_the_results": {"doubts": ["With the guest on the Cu site the whole cell distorts (its far half by 0.12 Å), so that energy may depend much on the cell's size."]}, "run_times": ["r²SCAN relaxation of the perfect supercell, in our DFT code (96 atoms): 31 s on 16 vCPUs (AMD EPYC).", "r²SCAN single points at the full cutoff, on the fine mesh with a search for lower electronic states, and on the coarse mesh, in our DFT code (96 atoms): 420 s on 16 vCPUs (AMD EPYC).", "single points in PBEsol, RPBE, optB86b-vdW, in our DFT code (96 atoms): 53 s on 8 vCPUs (AMD EPYC).", "relaxations of a reference crystal or molecule in each functional, in our DFT code, 8 runs (1 to 6 atoms): 5 to 119 s each on 8 vCPUs (AMD EPYC).", "a search for single sites' forms with the learned potential PET-MAD-S 1.6, which only proposes structures, 2 runs (96 atoms): 83 to 228 s each on 4 vCPUs (AMD EPYC).", "r²SCAN relaxations of one site, in our DFT code, 2 runs (96 atoms): 32 to 112 s each on 8 vCPUs (AMD EPYC).", "r²SCAN single points at the full cutoff, on the fine mesh with a search for lower electronic states, and on the coarse mesh, in our DFT code, 2 runs (96 atoms): 27 to 42 s each on one H100.", "single points in PBEsol, RPBE, optB86b-vdW, in our DFT code, 2 runs (96 atoms): 11 to 15 s each on one H100."]}